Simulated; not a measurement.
{"formula": "Cs5FeO4", "space_group": "P2_1/c", "property": "band gap and magnetic moments under pressure", "method": {"name": "r²SCAN+U+rVV10 (U = 2.5 eV on Fe), from cells of slightly less and more volume with the shape and atoms relaxed, at 0 K", "program": "dft", "known_error": "In our tests of r²SCAN on nine mostly stiff crystals without moments, the gap's dE/d ln V was on average 1.0 eV from the measured one and its dE/dP 7 meV per GPa, though a soft crystal's error per GPa can be many times that, and those tests say nothing of a magnet's slopes."}, "notes": ["The remaining notes are on the crystal's structure and ground state.", "In our tests on oxides, the gap in r²SCAN with a U missed measured ones by 0.5 eV on average, and was about as often too wide as too narrow.", "r²SCAN+U+rVV10 can choose the wrong magnetic order, or give one to a crystal that really has none."], "structure": {"cell": {"a": 8.736, "b": 10.64, "c": 11.118, "beta": 97.4}, "sites": [["Cs", "4e", 0.036, 0.1689, 0.0334], ["Cs", "4e", 0.1124, 0.0065, 0.3605], ["Cs", "4e", 0.2732, 0.6475, 0.2379], ["Cs", "4e", 0.3926, 0.5348, 0.6376], ["Cs", "4e", 0.4432, 0.1906, 0.5241], ["Fe", "4e", 0.2199, 0.1701, 0.7694], ["O", "4e", 0.0202, 0.2326, 0.7854], ["O", "4e", 0.2048, 0.0766, 0.6206], ["O", "4e", 0.2888, 0.0637, 0.9054], ["O", "4e", 0.363, 0.1969, 0.258]], "relaxed_in": "r²SCAN+U+rVV10 (U = 2.5 eV on Fe)", "starting_structure": "a calculated one from the Materials Project"}, "values": {"gap_slope_with_pressure_meV_per_GPa": 176, "gap_slope_with_log_volume_eV": -4.65, "least_direct_gap_slope_with_log_volume_eV": -4.68, "log_moment_slope_with_log_volume": 0.01, "hydrostatic_bulk_modulus_GPa": 26.4}, "ground_state": {"method": "r²SCAN+U+rVV10", "program": "dft", "energy_above_hull_meV_per_atom": 0, "band_gap_eV": 1.83, "magnetic_order": "antiferromagnetic"}, "notes_on_the_results": {"notes": ["With 2% less and more volume (steps of 0.02 in ln V), and the shape and atoms relaxed, in the same magnetic order, the pressure changes by +0.56 and −0.49 GPa, which is a bulk modulus of 26.4 GPa. Each 1% of volume changes a by 0.60%, b by 0.21% and c by 0.21%, and the angles too.", "The r²SCAN+U+rVV10 gap changes by +94 meV when squeezed and by −92 meV when stretched, so dE/d ln V is −4.65 eV and dE/dP is 176.4 meV per GPa.", "The least direct gap changes by +94 meV when squeezed and by −93 meV when stretched, so its dE/d ln V is −4.68 eV and its dE/dP is 177.3 meV per GPa.", "The integral of the spin density's size, which is 0.51 μB per atom, changes by −0.03% when squeezed and by +0.02% when stretched, so d ln m/d ln V is 0.01."]}, "run_times": {"this_property": ["r²SCAN+U+rVV10 relaxation in a fixed cell, 7 runs (80 atoms, 24 k-points, spin-polarised): from 2.6 min (3 steps) to 5.1 min (4 steps) on 16 vCPUs (Intel Xeon), summing to 25 min.", "r²SCAN+U+rVV10 single point with band energies, 3 runs (80 atoms, 24 k-points, bands at 25 k-points, spin-polarised): 2.1 to 4.0 min each on 16 vCPUs, summing to 8.9 min.", "Together these used 9.2 vCPU-hours."]}}